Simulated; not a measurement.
{"formula": "SrRh2Al3", "space_group": "Cmcm", "property": "relaxed structure and formation energy", "method": {"name": "r²SCAN", "program": "dft", "known_error": "On alloys and other crystals with few anions or none in our tests, it missed measured formation enthalpies by 0.05 eV per atom and volumes by 1.5% on average. Its competing phases and elements may have used any of our builds. Put on one zero, their energies agreed within 0.13 meV per atom in nine of ten, but about one magnetic run in fifty ended in another state."}, "notes": ["A learned potential took the relaxation's first steps, and DFT finished it. No distortion of lower symmetry was looked for, except any that an order of spins or orbitals brings, so the crystal may be unstable against one.", "The hull is built from a list of measured and predicted phases of these elements, in the same method. Most of those were relaxed by a learned potential and then loosely by DFT, which in a few left the potential's cell as it was.", "In our tests the cohesive energies of 22 transition metals missed by 0.4 eV per atom on average, and a compound carries its elements' errors in proportion.", "The states at the Fermi level are averaged over about 0.1 eV.", "A label such as Al1 counts that element's sites, in the structure's order.", "The formation energy is relative to fcc Sr (ferromagnetic in r²SCAN, unlike the real metal; the moments lower that metal by about 8 meV per Sr atom), fcc Rh and fcc Al.", "Our list of phases has no other structure of this formula, so none was compared."], "values": {"formation_energy_eV_per_atom": -0.823, "energy_above_hull_meV_per_atom": 41, "cohesive_energy_eV_per_atom": 4.73, "band_gap_eV": 0.0, "states_at_fermi_level_per_eV_per_atom": 0.36, "unenhanced_sommerfeld_coefficient_mJ_per_K2_per_mol_of_atoms": 0.84, "density_g_per_cm3": 5.48, "volume_Å3_per_atom": 18.91, "magnetic_order": "none", "dimensions_of_bonding": 3, "is_polar": false, "nearest_neighbours_Å": {"Rh–Al": 2.47, "Sr–Al": 3.19}, "neighbours": {"Sr": "11 Al at 3.19 to 3.59 Å, 8 Rh (4 at 3.65 and 4 at 3.66 Å) and 2 Sr at 3.67 Å", "Rh": "6 Al (2 at 2.47, 2 at 2.52 and 2 at 2.57 Å), 2 Rh at 2.81 Å and 4 Sr (2 at 3.65 and 2 at 3.66 Å)", "Al1": "4 Rh at 2.52 Å, 4 Al (2 at 2.68 and 2 at 2.97 Å) and 3 Sr (1 at 3.19 and 2 at 3.58 Å)", "Al2": "4 Rh (2 at 2.47 and 2 at 2.57 Å), 3 Al (1 at 2.68 and 2 at 3.01 Å) and 4 Sr (1 at 3.25, 2 at 3.54 and 1 at 3.59 Å)"}, "lowest_mixture_of_other_formulas": [{"formula": "RhAl", "space_group": "Pm-3m", "share_of_atoms": 0.667, "formation_energy_eV_per_atom": -1.167, "structure_is_from": "the Materials Project"}, {"formula": "Sr8Al7", "space_group": "P2_13", "share_of_atoms": 0.208, "formation_energy_eV_per_atom": -0.244, "structure_is_from": "the Materials Project"}, {"formula": "Sr4Al5", "space_group": "P6_3/mmc", "share_of_atoms": 0.125, "formation_energy_eV_per_atom": -0.282, "structure_is_by_analogy": true}], "energy_above_that_mixture_meV_per_atom": 41}, "structure": {"cell": {"a": 10.385, "b": 7.778, "c": 5.618}, "sites": [["Sr", "4c", 0, 0.1522, 0.25], ["Rh", "8e", 0.3041, 0, 0], ["Al", "4c", 0, 0.5624, 0.25], ["Al", "8g", 0.2013, 0.7771, 0.25]], "relaxed_in": "r²SCAN", "before_relaxation": {"source": "a calculated one from the Alexandria database", "space_group": "Cmcm", "cell": {"a": 10.323, "b": 7.891, "c": 5.657}, "sites": [["Sr", "4c", 0, 0.1517, 0.25], ["Rh", "8e", 0.3013, 0, 0], ["Al", "4c", 0, 0.5577, 0.25], ["Al", "8g", 0.1999, 0.7761, 0.25]]}}, "notes_on_the_results": {"notes": ["The relaxed crystal is itself among the listed phases, one from Alexandria.", "No lower state came from starting with parallel spins."]}, "run_times": {"relaxation_and_ground_state": ["The learned potential PET-MAD, first guess at the structure, which DFT may not use (12 atoms): 14 s on 4 vCPUs (AMD EPYC).", "r²SCAN single point, 4 runs (12 atoms): from 11 s (160 k-points, light settings) to 21 s (160 k-points, spin-polarised, light settings) on 4 vCPUs (AMD EPYC), summing to 71 s.", "r²SCAN single point (12 atoms, 420 k-points): 9 s on 16 vCPUs (AMD EPYC).", "r²SCAN relaxation (12 atoms, 180 k-points, 6 steps): 11 s on 16 vCPUs (AMD EPYC).", "r²SCAN single point with band energies (12 atoms, 192 k-points, bands at 185 k-points): 14 s on 16 vCPUs (AMD EPYC).", "Together these used 15 vCPU-minutes."]}}